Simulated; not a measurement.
{"formula": "Y4CrGa12", "space_group": "Im-3m", "property": "magnetic ground state among collinear orders", "method": {"name": "r²SCAN", "program": "dft", "known_error": "On metals of V to Ni other than oxides and halides in our tests, it told rightly whether a magnet has a net moment or is an antiferromagnet in 82 of 96, made strong magnets' net moments 14% too large on average, and gave moments to 13 of 22 that have no magnetic order. Its competing phases and elements may have used any of our builds. Put on one zero, their energies agreed within 0.13 meV per atom in nine of ten, but about one magnetic run in fifty ended in another state."}, "notes": ["The moments are spins alone, and a site's is that within a sphere whose radius is about 0.4 of its atom's shortest bond.", "A label such as Ga2 counts that element's sites, in the structure's order.", "r²SCAN puts the magnetic metals Cr, Fe and Co too low in energy beside many of their compounds, so one that has been made can seem unstable, most of all where that element is among its competing phases.", "Plain r²SCAN's moments in the antiferromagnetic metals that we tested were about right where the measured ones are large, but 1 to 2 μB too high where those are about 2 μB or less. Plain r²SCAN also gives moments, small or large, to many metals that have no magnetic order."], "caution": "Some of these results are doubtful; see the notes after them.", "values": {"magnetic_order": "antiferromagnetic", "kind_of_order_is_decided_in_this_method": true, "net_moment_μB_per_formula_unit": 0.0, "site_moments_μB": {"Cr": [3.19, -3.19], "Ga2": [0.03, -0.03]}, "list_of_orders": [{"order": "the ground state's order (spins opposed in all of the Cr–Cr pairs at 7.46 Å)", "energy_meV_per_magnetic_atom": -16.6}, {"order": "parallel spins", "energy_meV_per_magnetic_atom": 0}, {"order": "spins opposed in half of the Cr–Cr pairs at 7.46 Å", "energy_meV_per_magnetic_atom": 30}]}, "structure": {"cell": {"a": 8.611}, "sites": [["Y", "8c", 0.25, 0.25, 0.25], ["Cr", "2a", 0, 0, 0], ["Ga", "12d", 0.25, 0, 0.5], ["Ga", "12e", 0.3003, 0, 0]], "relaxed_in": "r²SCAN", "starting_structure": "a calculated one from the Alexandria database"}, "ground_state": {"method": "r²SCAN", "program": "dft", "energy_above_hull_meV_per_atom": 34}, "notes_on_the_results": {"notes": ["By their coarse meshes of k-points, the list's energies can be several meV off.", "Spins are opposed in all of the Cr–Cr pairs at 7.46 Å and in none at 8.61 Å. The spins form alternating (100) layers, 4.3 Å apart. With its spins parallel, the net moment is 3.17 μB per formula unit, which counts the spin outside the spheres too.", "This is the lowest state found from three collinear starts. The list's distances and energies, per Cr, are from rougher runs with fewer k-points, on the structure relaxed from parallel spins. With the two compared states relaxed and with the full k-points, this state lies 6.7 meV per Cr below parallel spins."]}}